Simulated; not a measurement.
{"material": "amorphous SiO₂/largely crystalline HfO₂ with an oxide layer of 50% Ga and 50% Zr", "family": "dipole layers between amorphous silica and largely crystalline hafnia", "design": {"dopant": "Zr", "codopant": "Ga", "share": 50}, "added_cations_1e14_per_cm2": {"Ga": 3.63, "Zr": 3.63}, "method": "Learned potentials made this structure. NEP89 quenched the two films, and PET-MAD relaxed them, and then, with every mass set to 25 u, melted the middle of the stack at 5000 K, held it at 3200 K for 4.5 ps, cooled it to 1400 K in 9 ps and then to 100 K, and relaxed it. r²SCAN at 500 eV (PAW, Γ point, dipole correction) then relaxed it for up to 12 steps, towards 0.12 eV/Å. Atoms tagged 0 stayed where the potentials put them, and those tagged 2 moved as one body. The undoped stacks' and crystalline oxides' values were calculated beforehand in the DFT code, with the same PAW files. A threshold shift is the vacuum step of a blank, which is the same stack with a layer of HfO₂, less this stack's.", "check_against_measurements": "This method missed its check: for six elements, differences between mean shifts were 0.32 V off, where 0.25 was allowed and predicting no change gives 0.44. That supports a large change's direction, and not its size. The other quantities are unchecked. No measured shift was compared for Ga. No measured shift was compared for Zr.", "limits": "There is no silicon channel, gate metal or fixed charge, and the layer was put at the interface by hand. The potentials have no explicit long-range electrostatics. PET-MAD's energies favour large dipoles more than r²SCAN's do, so it probably exaggerates differences between layers. The slab's free faces can set its gap. The melt's height is fixed by an assumed volume for each oxide, which the added thickness mostly repeats.", "note": "This is one small glass. Its step scatters from glass to glass by 0.6 to 1.2 V, depending on the layer, so only the mean of many is a prediction. A state's shares are as the DFT code divides it among the atoms, and another division would give other shares.", "zero_of_the_shifts": "The blank only adds HfO₂ to HfO₂, which should shift nothing, yet its vacuum step lies 0.26 ± 0.05 V from that of the stack with no layer, for an unknown cause. So the zero of these shifts is unsure by about that much, and those from the blank were mostly more negative than the measured ones.", "threshold_shift_of_all_cells_V": {"mean": 0.006, "standard_error": 0.062, "cells": 125, "mean_from_the_stack_with_no_layer": 0.278}, "r2SCAN": {"vacuum_step_hafnia_less_silica_eV": -2.296, "slab_gap_eV": 4.027, "highest_filled_state_shares": {"Si": 0.02, "O": 0.95, "Hf": 0.0, "Ga": 0.01, "Zr": 0.02}, "lowest_empty_state_shares": {"Si": 0.0, "O": 0.4, "Hf": 0.59, "Ga": 0.0, "Zr": 0.0}, "threshold_shift_V": -0.009, "largest_force_left_eV_per_angstrom": 0.091, "dopants": {"Ga": {"effective_coordination_number": 3.89, "oxygen_bond_angstrom": 1.867, "share_of_its_oxygens_on_Si": 0.57, "share_of_its_oxygens_on_Hf": 0.29}, "Zr": {"effective_coordination_number": 5.15, "oxygen_bond_angstrom": 2.062, "share_of_its_oxygens_on_Si": 0.56, "share_of_its_oxygens_on_Hf": 0.19}}, "Si_O_Si_bridges": 39, "oxygens_on_one_Si": 18, "O_O_bonds": 0}, "structure_from_the_learned_potentials": {"cell_angstrom": [10.5, 10.5, 29.0], "elements": "Si O Si Si Si O O Si O O Si O O O O O Si O Si O O O O Si O Si Si O O O O Si O O O Si Si Si O O O Si Si Si Si O Si O O O O O O Si O O Si O O O O O O O O O Si O O Si O O Hf Hf O O O O Hf O Hf O O O O O O O Hf O O O O Hf Hf O O O Hf Hf O O Hf Hf O O O Hf O O O O O O O Hf Hf O Hf O O O O O O O O Hf O Hf O Hf Hf O O Hf O Hf O Hf O Hf Hf O Ga Zr O O Ga O O O Zr O O O O O O Ga O Zr Ga O Zr O", "tags": "0001010000011000011101010110001101000011101101101010110000110100111010112122212111221112112122221221222122112211222122111122111212112112212211111111111111111111111111", "positions_angstrom": [[4.517, 4.554, 6.229], [3.075, 4.313, 6.923], [4.161, 9.939, 6.247], [3.89, 0.095, 11.722], [8.043, 7.101, 6.312], [4.328, 0.653, 10.253], [4.951, 3.144, 5.573], [3.866, 0.668, 8.727], [1.1, 3.578, 8.59], [8.564, 9.489, 8.678], [5.426, 1.963, 6.59], [8.896, 10.43, 11.055], [7.893, 1.736, 13.008], [9.339, 2.092, 8.318], [1.422, 2.11, 6.482], [8.844, 5.83, 5.716], [1.598, 0.598, 7.063], [5.152, 0.065, 12.742], [1.491, 0.856, 13.318], [7.765, 8.046, 10.579], [9.036, 8.365, 6.374], [6.002, 7.78, 12.299], [6.899, 2.22, 7.156], [0.985, 6.056, 13.719], [2.257, 0.732, 8.541], [6.755, 6.9, 11.085], [8.913, 9.063, 10.193], [7.51, 6.721, 7.81], [4.508, 1.939, 7.944], [8.569, 0.456, 6.421], [5.64, 2.397, 18.04], [0.522, 6.976, 11.128], [5.689, 4.797, 7.336], [7.641, 5.667, 11.631], [2.621, 10.382, 6.027], [6.006, 6.187, 8.109], [9.541, 4.578, 6.431], [8.461, 1.982, 6.936], [2.61, 1.034, 12.145], [5.905, 6.36, 9.737], [10.347, 8.199, 10.342], [9.264, 9.726, 7.211], [1.96, 5.038, 11.282], [4.627, 4.079, 11.672], [1.624, 3.633, 7.036], [1.732, 1.86, 14.553], [8.926, 0.473, 12.596], [5.227, 0.574, 5.775], [3.458, 9.035, 11.56], [0.638, 4.596, 6.172], [8.796, 1.604, 15.4], [5.017, 7.252, 7.388], [1.808, 9.787, 18.722], [9.724, 1.907, 16.668], [9.304, 4.631, 8.065], [4.519, 5.859, 5.238], [5.155, 7.275, 5.761], [0.322, 10.137, 7.255], [1.564, 4.78, 12.85], [4.53, 3.268, 13.051], [6.736, 7.377, 5.377], [0.546, 5.434, 10.477], [4.384, 8.617, 5.34], [4.37, 9.854, 7.886], [8.755, 7.725, 18.034], [9.276, 3.445, 10.42], [7.424, 1.916, 14.593], [8.979, 3.137, 5.914], [0.031, 6.908, 12.677], [10.008, 3.449, 8.95], [3.149, 4.067, 10.817], [6.805, 3.334, 14.993], [3.709, 2.847, 22.241], [1.821, 6.188, 19.612], [8.952, 1.436, 21.756], [3.711, 1.475, 23.716], [1.962, 3.965, 21.939], [5.504, 10.313, 17.9], [0.21, 2.85, 22.237], [5.596, 7.73, 18.126], [5.497, 1.19, 19.667], [2.116, 4.788, 17.853], [5.458, 1.436, 21.755], [3.707, 6.735, 23.687], [6.69, 8.405, 15.66], [0.139, 7.891, 20.091], [7.113, 0.025, 19.934], [1.964, 9.222, 21.927], [5.442, 6.347, 19.633], [2.523, 2.072, 17.938], [7.21, 4.296, 23.76], [8.922, 5.008, 17.862], [3.706, 4.293, 23.762], [0.212, 8.105, 22.208], [5.458, 5.443, 23.325], [8.958, 3.962, 21.945], [8.639, 2.262, 17.894], [3.715, 9.531, 23.746], [8.962, 0.18, 23.333], [0.096, 8.852, 17.988], [5.457, 3.963, 21.95], [0.212, 4.295, 23.754], [7.212, 8.102, 22.212], [3.8, 3.728, 18.208], [0.209, 6.735, 23.679], [5.455, 6.69, 21.733], [3.73, 5.237, 19.73], [9.105, 6.402, 19.594], [5.467, 9.22, 21.93], [1.962, 6.695, 21.729], [4.421, 8.348, 14.412], [2.289, 7.008, 14.034], [7.207, 1.477, 23.717], [0.214, 9.533, 23.746], [0.211, 1.476, 23.707], [8.839, 1.237, 19.676], [3.714, 8.102, 22.209], [7.207, 6.735, 23.688], [7.254, 3.9, 18.355], [0.626, 8.674, 16.133], [3.372, 7.814, 16.892], [3.748, 2.601, 20.037], [8.954, 6.691, 21.73], [7.216, 9.532, 23.751], [7.258, 2.635, 20.054], [0.171, 3.191, 16.51], [3.863, 0.051, 19.912], [1.961, 5.443, 23.318], [0.195, 5.181, 19.989], [7.207, 2.849, 22.242], [0.224, 1.904, 19.994], [7.262, 9.022, 18.489], [8.959, 5.443, 23.32], [0.766, 6.861, 17.981], [5.543, 4.992, 17.923], [5.464, 0.181, 23.334], [1.965, 1.439, 21.754], [0.282, 5.1, 16.963], [8.962, 9.22, 21.928], [1.965, 0.181, 23.332], [4.936, 5.553, 15.097], [2.089, 1.134, 19.644], [3.789, 9.12, 18.407], [7.189, 7.843, 20.106], [7.647, 4.012, 10.931], [5.177, 7.183, 16.048], [4.643, 5.665, 12.027], [3.342, 0.032, 16.328], [5.006, 3.782, 14.713], [5.907, 3.556, 10.798], [9.065, 10.134, 18.503], [7.257, 5.298, 19.812], [3.897, 7.418, 12.585], [10.444, 0.973, 12.812], [4.128, 2.836, 16.084], [0.303, 0.728, 16.957], [6.3, 0.772, 15.126], [0.285, 5.679, 15.095], [8.26, 9.77, 13.464], [1.967, 1.419, 16.275], [2.234, 6.749, 11.269], [6.346, 9.37, 13.848], [4.975, 1.147, 16.442], [3.68, 7.792, 19.948], [2.346, 8.748, 15.26], [1.714, 9.832, 13.799]]}, "structure_after_r2SCAN": {"cell_angstrom": [10.5, 10.5, 29.0], "elements": "Si O Si Si Si O O Si O O Si O O O O O Si O Si O O O O Si O Si Si O O O O Si O O O Si Si Si O O O Si Si Si Si O Si O O O O O O Si O O Si O O O O O O O O O Si O O Si O O Hf Hf O O O O Hf O Hf O O O O O O O Hf O O O O Hf Hf O O O Hf Hf O O Hf Hf O O O Hf O O O O O O O Hf Hf O Hf O O O O O O O O Hf O Hf O Hf Hf O O Hf O Hf O Hf O Hf Hf O Ga Zr O O Ga O O O Zr O O O O O O Ga O Zr Ga O Zr O", "tags": "0001010000011000011101010110001101000011101101101010110000110100111010112122212111221112112122221221222122112211222122111122111212112112212211111111111111111111111111", "positions_angstrom": [[4.517, 4.554, 6.229], [3.075, 4.313, 6.923], [4.161, 9.939, 6.247], [3.944, -0.014, 11.653], [8.043, 7.101, 6.312], [4.406, 0.617, 10.226], [4.951, 3.144, 5.573], [3.866, 0.668, 8.727], [1.1, 3.578, 8.59], [8.564, 9.489, 8.678], [5.426, 1.963, 6.59], [9.013, 10.321, 11.014], [7.945, 1.607, 12.903], [9.339, 2.092, 8.318], [1.422, 2.11, 6.482], [8.844, 5.83, 5.716], [1.598, 0.598, 7.063], [5.18, -0.08, 12.704], [1.565, 0.76, 13.228], [7.968, 7.878, 10.577], [9.036, 8.365, 6.374], [6.074, 7.685, 12.21], [6.899, 2.22, 7.156], [1.029, 5.971, 13.543], [2.257, 0.732, 8.541], [6.868, 6.806, 11.043], [9.021, 8.976, 10.13], [7.51, 6.721, 7.81], [4.508, 1.939, 7.944], [8.569, 0.456, 6.421], [5.763, 2.186, 17.875], [0.623, 6.924, 10.96], [5.689, 4.797, 7.336], [7.636, 5.528, 11.646], [2.621, 10.382, 6.027], [6.006, 6.187, 8.109], [9.541, 4.578, 6.431], [8.461, 1.982, 6.936], [2.644, 0.91, 12.029], [5.941, 6.336, 9.738], [10.491, 8.169, 10.174], [9.264, 9.726, 7.211], [2.013, 4.944, 11.121], [4.643, 3.94, 11.568], [1.624, 3.633, 7.036], [1.876, 1.781, 14.426], [9.005, 0.356, 12.542], [5.227, 0.574, 5.775], [3.508, 8.933, 11.439], [0.638, 4.596, 6.172], [8.876, 1.414, 15.267], [5.017, 7.252, 7.388], [1.922, 9.567, 18.574], [9.849, 1.716, 16.5], [9.304, 4.631, 8.065], [4.519, 5.859, 5.238], [5.155, 7.275, 5.761], [0.322, 10.137, 7.255], [1.584, 4.688, 12.678], [4.575, 3.074, 12.919], [6.736, 7.377, 5.377], [0.606, 5.386, 10.32], [4.384, 8.617, 5.34], [4.37, 9.854, 7.886], [8.88, 7.5, 17.875], [9.319, 3.422, 10.434], [7.497, 1.754, 14.491], [8.979, 3.137, 5.914], [0.11, 6.864, 12.506], [10.008, 3.449, 8.95], [3.186, 3.941, 10.684], [6.873, 3.161, 14.922], [3.842, 2.58, 22.075], [1.938, 5.937, 19.444], [9.085, 1.169, 21.59], [3.844, 1.208, 23.55], [2.094, 3.698, 21.773], [5.608, 10.103, 17.743], [0.343, 2.584, 22.07], [5.703, 7.524, 17.99], [5.622, 0.966, 19.501], [2.233, 4.581, 17.654], [5.59, 1.17, 21.589], [3.84, 6.468, 23.52], [6.776, 8.216, 15.548], [0.274, 7.638, 19.928], [7.238, -0.204, 19.752], [2.097, 8.955, 21.761], [5.566, 6.112, 19.467], [2.618, 1.881, 17.806], [7.342, 4.029, 23.594], [9.049, 4.795, 17.694], [3.839, 4.026, 23.595], [0.345, 7.838, 22.041], [5.59, 5.176, 23.159], [9.091, 3.695, 21.778], [8.777, 2.051, 17.743], [3.848, 9.264, 23.579], [9.095, -0.086, 23.167], [0.222, 8.616, 17.837], [5.59, 3.696, 21.783], [0.344, 4.028, 23.588], [7.345, 7.835, 22.046], [3.904, 3.521, 18.04], [0.341, 6.468, 23.513], [5.588, 6.423, 21.567], [3.852, 5.0, 19.564], [9.23, 6.157, 19.422], [5.599, 8.953, 21.764], [2.094, 6.428, 21.563], [4.505, 8.161, 14.309], [2.346, 6.897, 13.876], [7.339, 1.21, 23.551], [0.346, 9.266, 23.579], [0.344, 1.209, 23.54], [8.968, 1.011, 19.505], [3.846, 7.836, 22.043], [7.339, 6.468, 23.522], [7.38, 3.684, 18.178], [0.734, 8.434, 15.989], [3.469, 7.621, 16.751], [3.881, 2.365, 19.879], [9.086, 6.424, 21.564], [7.349, 9.265, 23.585], [7.383, 2.398, 19.887], [0.268, 3.013, 16.319], [3.99, -0.18, 19.766], [2.094, 5.176, 23.152], [0.321, 4.932, 19.832], [7.34, 2.582, 22.076], [0.353, 1.668, 19.849], [7.393, 8.794, 18.321], [9.092, 5.176, 23.154], [0.874, 6.625, 17.827], [5.669, 4.792, 17.757], [5.597, -0.086, 23.168], [2.098, 1.172, 21.588], [0.391, 4.918, 16.755], [9.094, 8.953, 21.762], [2.098, -0.086, 23.165], [4.993, 5.351, 14.963], [2.214, 0.905, 19.486], [3.909, 8.9, 18.273], [7.323, 7.598, 19.935], [7.658, 3.894, 10.905], [5.272, 6.971, 15.916], [4.64, 5.508, 11.989], [3.444, -0.145, 16.195], [5.067, 3.587, 14.575], [5.931, 3.462, 10.681], [9.209, 9.906, 18.356], [7.384, 5.056, 19.647], [3.966, 7.305, 12.445], [10.504, 0.885, 12.79], [4.208, 2.634, 15.953], [0.432, 0.545, 16.771], [6.394, 0.598, 15.019], [0.331, 5.548, 14.909], [8.335, 9.645, 13.396], [2.097, 1.275, 16.123], [2.325, 6.649, 11.11], [6.425, 9.22, 13.763], [5.071, 0.954, 16.319], [3.806, 7.548, 19.798], [2.457, 8.607, 15.134], [1.794, 9.744, 13.736]]}, "run_times": ["melt and quench of 2 cells with the learned potential PET-MAD, 64 runs (166 atoms): 2,154 to 4,766 s each on 4 vCPUs (AMD EPYC, Intel Xeon).", "r²SCAN relaxation, 128 runs (166 atoms): 99 to 749 s each on 16 vCPUs (AMD EPYC, Intel Xeon).", "HSE06 single point, 4 runs (166 atoms): 464 to 892 s each on 16 vCPUs (AMD EPYC, Intel Xeon)."]}